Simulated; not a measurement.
{"material": "amorphous SiO₂/largely crystalline HfO₂ with an oxide layer of 50% V and 50% Y", "family": "dipole layers between amorphous silica and largely crystalline hafnia", "design": {"dopant": "V", "codopant": "Y", "share": 50}, "added_cations_1e14_per_cm2": {"V": 3.63, "Y": 3.63}, "method": "Learned potentials made this structure. NEP89 quenched the two films, and PET-MAD relaxed them, and then, with every mass set to 25 u, melted the middle of the stack at 5000 K, held it at 3200 K for 4.5 ps, cooled it to 1400 K in 9 ps and then to 100 K, and relaxed it. r²SCAN at 500 eV (PAW, Γ point, dipole correction) then relaxed it for up to 12 steps, towards 0.12 eV/Å. Atoms tagged 0 stayed where the potentials put them, and those tagged 2 moved as one body. The undoped stacks' and crystalline oxides' values were calculated beforehand in the DFT code, with the same PAW files. A threshold shift is the vacuum step of a blank, which is the same stack with a layer of HfO₂, less this stack's.", "check_against_measurements": "This method missed its check: for six elements, differences between mean shifts were 0.32 V off, where 0.25 was allowed and predicting no change gives 0.44. That supports a large change's direction, and not its size. The other quantities are unchecked. No measured shift was compared for V. Measured with Y alone, in other stacks: −0.14 V for 0.1 nm of its oxide, and −0.22 V for 0.7 nm (Zheng et al., IEEE Transactions on Electron Devices, 2022).", "limits": "There is no silicon channel, gate metal or fixed charge, and the layer was put at the interface by hand. The potentials have no explicit long-range electrostatics. PET-MAD's energies favour large dipoles more than r²SCAN's do, so it probably exaggerates differences between layers. The slab's free faces can set its gap. The melt's height is fixed by an assumed volume for each oxide, which the added thickness mostly repeats.", "note": "This is one small glass. Its step scatters from glass to glass by 0.6 to 1.2 V, depending on the layer, so only the mean of many is a prediction. A state's shares are as the DFT code divides it among the atoms, and another division would give other shares.", "zero_of_the_shifts": "The blank only adds HfO₂ to HfO₂, which should shift nothing, yet its vacuum step lies 0.26 ± 0.05 V from that of the stack with no layer, for an unknown cause. So the zero of these shifts is unsure by about that much, and those from the blank were mostly more negative than the measured ones. This layer's mean shift is negative from the blank and positive from the stack with no layer, so the calculation doesn't show which way it moves a threshold.", "threshold_shift_of_all_cells_V": {"mean": -0.261, "standard_error": 0.068, "cells": 127, "mean_from_the_stack_with_no_layer": 0.007}, "r2SCAN": {"vacuum_step_hafnia_less_silica_eV": -1.41, "slab_gap_eV": 1.919, "highest_filled_state_shares": {"O": 0.95, "Si": 0.02, "Hf": 0.01, "V": 0.0, "Y": 0.01}, "lowest_empty_state_shares": {"O": 0.26, "Si": 0.02, "Hf": 0.0, "V": 0.71, "Y": 0.0}, "threshold_shift_V": -0.005, "largest_force_left_eV_per_angstrom": 0.261, "dopants": {"V": {"effective_coordination_number": 3.92, "oxygen_bond_angstrom": 1.722, "share_of_its_oxygens_on_Si": 0.31, "share_of_its_oxygens_on_Hf": 0.31}, "Y": {"effective_coordination_number": 5.23, "oxygen_bond_angstrom": 2.245, "share_of_its_oxygens_on_Si": 0.22, "share_of_its_oxygens_on_Hf": 0.44}}, "Si_O_Si_bridges": 43, "oxygens_on_one_Si": 10, "O_O_bonds": 0}, "structure_from_the_learned_potentials": {"cell_angstrom": [10.5, 10.5, 30.0], "elements": "O O O O O Si Si O Si Si Si O Si Si O O O Si O Si Si O O Si Si Si O O O O O Si O O O O O O O O Si O O O Si O O O O O O O O Si O O O Si Si O Si Si Si O Si O Si O O O O O Hf O O O Hf O Hf O O O O O O O Hf O O O Hf Hf O O O O Hf O O O O O O Hf Hf O Hf O Hf O O Hf O O Hf Hf O O Hf O Hf O Hf O Hf O Hf O O Hf O Hf O O Hf O O O O O O O Hf Hf O O O O O O O V V V O Y O O O O Y O O O O V Y Y", "tags": "101011000000111100101101001100010011001110100001010111001011010010110110211222221212112212212221212111111112222111222112211211122212121221211211111111111111111111111111", "positions_angstrom": [[0.254, 7.814, 11.594], [6.463, 9.793, 5.448], [3.001, 4.7, 15.878], [7.145, 3.904, 5.829], [4.867, 6.172, 11.928], [9.451, 0.691, 9.248], [5.062, 9.721, 6.286], [4.737, 3.018, 6.372], [2.286, 0.317, 6.366], [1.471, 7.931, 7.635], [6.609, 5.971, 8.721], [3.157, 4.156, 8.102], [3.696, 5.118, 11.534], [8.646, 4.1, 12.163], [1.31, 8.108, 9.221], [2.704, 4.973, 12.75], [5.326, 6.929, 8.347], [5.747, 4.28, 6.564], [2.662, 8.195, 13.296], [3.699, 2.698, 7.562], [0.797, 8.882, 10.549], [4.617, 3.924, 10.852], [3.79, 0.089, 5.73], [3.155, 3.168, 15.484], [8.681, 3.822, 6.397], [6.807, 9.943, 8.715], [10.171, 9.989, 10.06], [4.73, 9.184, 11.929], [4.597, 8.189, 6.176], [6.177, 4.528, 8.115], [0.676, 4.201, 8.741], [4.028, 2.506, 10.294], [8.748, 3.639, 8.017], [8.982, 10.395, 5.509], [9.933, 4.583, 12.953], [6.877, 5.978, 10.263], [1.889, 9.407, 7.077], [8.011, 6.479, 8.001], [9.91, 2.094, 9.899], [7.795, 0.636, 9.27], [2.152, 4.236, 9.359], [4.516, 2.015, 8.781], [3.792, 2.788, 14.004], [9.978, 0.842, 7.725], [9.97, 1.032, 6.109], [5.452, 10.163, 7.825], [8.366, 7.775, 5.686], [2.421, 2.829, 10.177], [2.732, 6.909, 7.382], [2.133, 9.657, 11.186], [0.962, 0.732, 5.502], [3.308, 0.219, 13.421], [4.351, 1.51, 11.521], [3.196, 9.446, 12.388], [9.45, 2.54, 5.75], [2.49, 1.681, 7.239], [6.896, 7.677, 12.243], [7.912, 9.303, 6.027], [6.306, 9.044, 11.616], [6.452, 9.06, 10.009], [9.066, 6.73, 6.741], [6.482, 6.17, 11.796], [4.341, 6.862, 7.037], [4.889, 5.607, 6.132], [4.244, 1.515, 13.162], [9.337, 5.275, 6.059], [9.724, 3.59, 9.308], [7.248, 10.25, 12.225], [0.046, 7.358, 7.071], [2.588, 5.493, 10.302], [9.031, 4.333, 10.572], [7.828, 9.237, 7.661], [9.519, 9.441, 23.012], [3.249, 6.355, 18.631], [0.921, 9.611, 15.298], [0.132, 0.692, 22.732], [6.85, 7.691, 24.103], [5.699, 2.441, 24.542], [4.26, 2.44, 23.023], [2.891, 9.433, 24.485], [7.896, 6.721, 16.33], [0.447, 5.942, 24.548], [4.245, 1.108, 19.379], [5.7, 5.945, 24.542], [6.701, 5.756, 20.472], [6.769, 2.644, 20.118], [6.851, 4.192, 24.108], [2.89, 5.936, 24.496], [1.251, 0.816, 18.737], [0.132, 4.19, 22.736], [9.516, 2.442, 23.015], [0.119, 2.49, 19.12], [2.854, 0.69, 22.537], [5.38, 4.19, 22.726], [2.891, 2.432, 24.501], [3.216, 9.264, 18.629], [9.518, 5.942, 23.011], [4.033, 2.41, 16.655], [0.447, 2.439, 24.552], [9.356, 2.499, 20.872], [1.749, 2.457, 20.602], [8.332, 7.604, 18.916], [10.415, 4.668, 16.376], [5.07, 5.666, 19.182], [5.166, 9.724, 19.003], [8.771, 9.457, 16.813], [10.425, 7.629, 20.107], [5.381, 7.688, 22.717], [4.262, 5.938, 23.022], [2.857, 7.678, 22.536], [8.138, 2.445, 24.48], [7.296, 7.781, 20.623], [4.148, 3.824, 19.434], [3.973, 5.896, 20.99], [1.599, 7.687, 24.122], [1.598, 4.186, 24.128], [8.107, 4.191, 22.523], [8.994, 3.148, 14.95], [3.04, 7.726, 20.278], [8.107, 0.696, 22.523], [6.848, 0.692, 24.106], [6.65, 9.731, 20.485], [7.776, 0.927, 20.344], [8.138, 9.442, 24.473], [2.421, 4.441, 20.321], [9.029, 0.935, 18.849], [5.354, 2.554, 18.147], [2.855, 4.179, 22.544], [0.448, 9.439, 24.549], [4.264, 9.438, 23.014], [6.134, 4.579, 17.916], [1.6, 0.688, 24.124], [6.517, 0.668, 18.271], [0.135, 7.692, 22.728], [8.064, 4.262, 20.387], [5.7, 9.441, 24.536], [8.139, 5.945, 24.475], [9.26, 6.04, 20.9], [8.109, 7.689, 22.52], [4.005, 9.502, 20.955], [1.24, 4.158, 18.715], [5.378, 0.692, 22.721], [8.202, 0.974, 16.952], [2.53, 0.478, 20.278], [6.232, 8.66, 17.413], [1.458, 6.334, 20.577], [7.009, 2.539, 16.747], [5.347, 7.715, 19.658], [1.595, 2.584, 15.23], [8.134, 0.67, 14.731], [8.137, 2.513, 12.452], [7.442, 1.122, 13.295], [10.481, 3.147, 15.669], [1.776, 8.249, 14.865], [1.421, 9.064, 20.448], [0.896, 6.1, 12.717], [0.794, 6.866, 14.831], [2.637, 7.978, 16.285], [10.05, 2.045, 16.996], [0.492, 7.627, 18.204], [1.718, 5.909, 17.068], [8.982, 3.982, 18.676], [9.179, 9.121, 20.892], [5.795, 1.349, 13.702], [7.329, 5.021, 12.565], [7.816, 8.102, 17.281], [1.31, 9.499, 17.518], [8.036, 4.508, 16.731]]}, "structure_after_r2SCAN": {"cell_angstrom": [10.5, 10.5, 30.0], "elements": "O O O O O Si Si O Si Si Si O Si Si O O O Si O Si Si O O Si Si Si O O O O O Si O O O O O O O O Si O O O Si O O O O O O O O Si O O O Si Si O Si Si Si O Si O Si O O O O O Hf O O O Hf O Hf O O O O O O O Hf O O O Hf Hf O O O O Hf O O O O O O Hf Hf O Hf O Hf O O Hf O O Hf Hf O O Hf O Hf O Hf O Hf O Hf O O Hf O Hf O O Hf O O O O O O O Hf Hf O O O O O O O V V V O Y O O O O Y O O O O V Y Y", "tags": "101011000000111100101101001100010011001110100001010111001011010010110110211222221212112212212221212111111112222111222112211211122212121221211211111111111111111111111111", "positions_angstrom": [[0.195, 7.67, 11.491], [6.463, 9.793, 5.448], [2.333, 4.555, 15.655], [7.145, 3.904, 5.829], [4.891, 6.05, 11.979], [9.418, 0.685, 9.239], [5.062, 9.721, 6.286], [4.737, 3.018, 6.372], [2.286, 0.317, 6.366], [1.471, 7.931, 7.635], [6.609, 5.971, 8.721], [3.157, 4.156, 8.102], [3.674, 5.066, 11.566], [8.566, 3.939, 12.133], [1.312, 8.121, 9.212], [2.619, 4.957, 12.729], [5.326, 6.929, 8.347], [5.747, 4.28, 6.564], [2.54, 8.034, 13.205], [3.699, 2.698, 7.562], [0.705, 8.838, 10.532], [4.548, 3.821, 10.916], [3.79, 0.089, 5.73], [2.397, 3.015, 15.26], [8.681, 3.822, 6.397], [6.807, 9.943, 8.715], [10.079, 9.947, 10.044], [4.538, 8.968, 11.709], [4.597, 8.189, 6.176], [6.177, 4.528, 8.115], [0.676, 4.201, 8.741], [3.951, 2.436, 10.288], [8.748, 3.639, 8.017], [8.982, 10.395, 5.509], [9.864, 4.039, 13.105], [6.879, 5.94, 10.265], [1.889, 9.407, 7.077], [8.011, 6.479, 8.001], [9.871, 2.095, 9.897], [7.765, 0.657, 9.253], [2.151, 4.221, 9.34], [4.516, 2.015, 8.781], [3.143, 2.598, 13.833], [9.978, 0.842, 7.725], [9.97, 1.032, 6.109], [5.452, 10.163, 7.825], [8.366, 7.775, 5.686], [2.36, 2.802, 10.129], [2.732, 6.909, 7.382], [1.968, 9.653, 11.232], [0.962, 0.732, 5.502], [3.343, -0.008, 13.442], [4.119, 1.371, 11.474], [3.087, 9.302, 12.345], [9.45, 2.54, 5.75], [2.49, 1.681, 7.239], [6.818, 7.695, 12.223], [7.912, 9.303, 6.027], [6.137, 9.001, 11.546], [6.46, 9.014, 9.971], [9.066, 6.73, 6.741], [6.493, 6.16, 11.801], [4.341, 6.862, 7.037], [4.889, 5.607, 6.132], [3.972, 1.449, 13.115], [9.337, 5.275, 6.059], [9.742, 3.59, 9.301], [6.795, 10.358, 12.176], [0.046, 7.358, 7.071], [2.574, 5.458, 10.311], [9.259, 4.415, 10.658], [7.828, 9.237, 7.661], [8.652, 9.368, 22.597], [2.394, 6.217, 18.27], [0.385, 9.408, 14.788], [-0.736, 0.618, 22.318], [5.983, 7.617, 23.688], [4.832, 2.368, 24.127], [3.392, 2.366, 22.608], [2.024, 9.359, 24.07], [6.995, 6.594, 15.928], [-0.42, 5.868, 24.133], [3.454, 0.995, 19.054], [4.832, 5.871, 24.127], [5.828, 5.625, 20.118], [5.969, 2.499, 19.752], [5.984, 4.118, 23.693], [2.022, 5.862, 24.081], [0.477, 0.742, 18.247], [-0.735, 4.116, 22.321], [8.649, 2.368, 22.6], [-0.678, 2.41, 18.649], [1.987, 0.616, 22.122], [4.512, 4.116, 22.312], [2.023, 2.358, 24.086], [2.391, 9.194, 18.238], [8.65, 5.868, 22.596], [3.221, 2.208, 16.425], [-0.42, 2.365, 24.137], [8.531, 2.424, 20.45], [0.9, 2.378, 20.146], [7.438, 7.538, 18.485], [9.565, 4.638, 15.849], [4.233, 5.555, 18.804], [4.361, 9.61, 18.649], [7.893, 9.344, 16.398], [9.564, 7.57, 19.663], [4.514, 7.614, 22.302], [3.395, 5.864, 22.607], [1.99, 7.604, 22.122], [7.271, 2.372, 24.065], [6.437, 7.633, 20.229], [3.334, 3.715, 19.108], [3.109, 5.819, 20.589], [0.732, 7.613, 23.707], [0.73, 4.113, 23.713], [7.24, 4.118, 22.108], [7.984, 3.105, 14.507], [2.174, 7.636, 19.876], [7.24, 0.622, 22.108], [5.981, 0.618, 23.691], [5.798, 9.594, 20.158], [6.998, 0.741, 19.928], [7.271, 9.368, 24.058], [1.577, 4.371, 19.906], [8.312, 0.834, 18.448], [4.588, 2.407, 17.88], [1.987, 4.106, 22.129], [-0.419, 9.366, 24.134], [3.397, 9.364, 22.599], [5.365, 4.43, 17.628], [0.732, 0.614, 23.709], [5.783, 0.524, 18.009], [-0.732, 7.618, 22.313], [7.217, 4.137, 19.967], [4.832, 9.368, 24.121], [7.272, 5.872, 24.06], [8.362, 6.012, 20.471], [7.242, 7.616, 22.106], [3.144, 9.398, 20.551], [0.431, 4.094, 18.263], [4.51, 0.618, 22.306], [7.486, 0.886, 16.61], [1.687, 0.385, 19.842], [5.334, 8.569, 16.99], [0.578, 6.262, 20.157], [6.204, 2.376, 16.443], [4.505, 7.599, 19.253], [0.814, 2.55, 14.956], [7.876, 0.6, 14.464], [7.914, 2.441, 12.009], [7.15, 1.265, 13.152], [9.638, 3.204, 15.03], [1.291, 8.041, 14.49], [0.562, 8.989, 20.01], [0.696, 5.756, 12.36], [0.348, 6.619, 14.345], [1.938, 7.796, 16.013], [9.197, 2.092, 16.484], [-0.339, 7.556, 17.764], [0.919, 5.774, 16.692], [8.194, 3.911, 18.278], [8.327, 9.087, 20.458], [5.539, 1.674, 13.629], [7.435, 5.061, 12.54], [6.912, 7.999, 16.849], [0.554, 9.398, 17.055], [7.192, 4.374, 16.364]]}, "run_times": ["melt and quench of 2 cells with the learned potential PET-MAD, 64 runs (168 atoms): 2,280 to 5,525 s each on 4 vCPUs (AMD EPYC, Intel Xeon).", "r²SCAN relaxation, 128 runs (168 atoms): 89 to 735 s each on 16 vCPUs (AMD EPYC, Intel Xeon).", "HSE06 single point, 4 runs (168 atoms): 454 to 712 s each on 16 vCPUs (AMD EPYC)."]}